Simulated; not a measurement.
{"formula": "PbSbO2I", "space_group": "Cmcm", "property": "relaxed structure and formation energy", "method": {"name": "r²SCAN", "program": "dft", "known_error": "On oxides and halides in our tests, it missed measured formation enthalpies by 0.07 eV per atom and volumes by 1% on average. Its competing phases and elements may have used any of our builds. Put on one zero, their energies agreed within 0.13 meV per atom in nine of ten, but about one magnetic run in fifty ended in another state."}, "notes": ["A learned potential took the relaxation's first steps, and DFT finished it. No distortion of lower symmetry was looked for, except any that an order of spins or orbitals brings, so the crystal may be unstable against one.", "The values with spin–orbit coupling rest on a further run, with no atom moved. All the others leave it out. In our tests on four compounds of Pb, formation energies lay 0.12 eV per atom below measured enthalpies on average without the coupling, and 0.03 below with it.", "The hull is built from a list of measured and predicted phases of these elements, in the same method. Most of those were relaxed by a learned potential and then loosely by DFT, which in a few left the potential's cell as it was.", "Without spin–orbit coupling, which lowers free atoms of Tl, Pb, Bi and Po, the cohesive energy is too high.", "The gap in r²SCAN is typically 20 to 30% too narrow, by our tests.", "With spin–orbit coupling a gap in r²SCAN is usually too narrow, so it needn't be nearer the real one than the gap without."], "structure": {"cell": {"a": 5.803, "b": 13.757, "c": 5.566}, "sites": [["Pb", "4c", 0, 0.1014, 0.25], ["Sb", "4c", 0, 0.4305, 0.25], ["O", "8e", 0.2787, 0, 0], ["I", "4c", 0, 0.7562, 0.25]], "relaxed_in": "r²SCAN", "before_relaxation": {"source": "a calculated one from the Open Quantum Materials Database", "space_group": "Cmcm", "cell": {"a": 5.79, "b": 13.601, "c": 5.595}, "sites": [["Pb", "4c", 0, 0.1033, 0.25], ["Sb", "4c", 0, 0.4282, 0.25], ["O", "8e", 0.2762, 0, 0], ["I", "4c", 0, 0.7557, 0.25]]}}, "values": {"formation_energy_eV_per_atom": -1.225, "energy_above_hull_meV_per_atom": 0, "cohesive_energy_eV_per_atom": 3.69, "band_gap_eV": 2.1, "gap_is_direct": false, "least_direct_gap_eV": 2.33, "density_g_per_cm3": 7.29, "volume_Å3_per_atom": 22.22, "magnetic_order": "none", "formation_energy_with_spin_orbit_eV_per_atom": -1.151, "band_gap_with_spin_orbit_eV": 1.91, "least_direct_gap_with_spin_orbit_eV": 2.14, "dimensions_of_bonding": 3, "is_polar": false, "nearest_neighbours_Å": {"Sb–O": 2.12, "Pb–O": 2.55, "Pb–I": 3.4}, "neighbours": {"Pb": "4 O at 2.55 Å and 4 I (2 at 3.40 and 2 at 3.60 Å) [PbO₄I₄ square antiprism]", "Sb": "4 O at 2.12 Å [SbO₄, all to one side, with angles of 75, 82 and 126°]", "O": "2 Sb at 2.12 Å (105° apart) and 2 Pb at 2.55 Å", "I": "4 Pb (2 at 3.40 and 2 at 3.60 Å)"}, "shortest_distances_of_other_pairs_Å": {"Sb–Sb": 3.38, "Pb–Sb": 3.73, "Pb–Pb": 3.94}, "lowest_mixture_of_other_formulas": [{"formula": "Sb2O3", "space_group": "Fd-3m", "share_of_atoms": 0.5, "formation_energy_eV_per_atom": -1.406, "structure_is_from": "the Materials Project"}, {"formula": "Pb3O2I2", "space_group": "Pnma", "share_of_atoms": 0.35, "formation_energy_eV_per_atom": -1.101, "structure_is_from": "the Materials Project"}, {"formula": "PbI2", "space_group": "P6_3mc", "share_of_atoms": 0.15, "formation_energy_eV_per_atom": -0.768, "structure_is_from": "the Materials Project"}], "energy_above_that_mixture_meV_per_atom": -22}, "measured": ["Measured on PbSbO2I (alloy, I4/mmm): band gap 2.48 eV (UV/Vis diffuse reflectance)."], "notes_on_the_results": {"notes": ["Through its 4 O and 4 I, Pb shares edges with 6 Pb and 2 Sb, and corners with 4 Pb and 4 Sb. Through its 4 O, Sb shares edges with 2 Pb and 2 Sb, and corners with 4 Pb.", "The formation energy is relative to fcc Pb, rhombohedral Sb, O₂ molecules and solid I₂.", "Learned potentials relaxed some other structures of this formula and put them higher, and DFT didn't calculate them. The nearest is in space group I4mm, and is estimated to lie about 75 meV per atom higher.", "The relaxed crystal is itself among the listed phases, one from OQMD.", "No moments survive from a start with parallel spins.", "The band gap is indirect, from a point near k = (0, 1, 0.36) to Γ. The least direct gap lies at Γ. Here k is in the reciprocal axes of the conventional cell."]}, "run_times": {"relaxation_and_ground_state": ["The learned potential PET-MAD, first guess at the structure, which DFT may not use (10 atoms): 12 s on 4 vCPUs (Intel Xeon).", "r²SCAN single point, 2 runs (10 atoms): 11 s (36 k-points) and 16 s (48 k-points, spin-polarised) on 4 vCPUs (Intel Xeon).", "r²SCAN relaxation (10 atoms, 48 k-points, 7 steps): 32 s on 4 vCPUs (Intel Xeon).", "r²SCAN relaxation (10 atoms, 200 k-points, 2 steps): 9 s on 16 vCPUs (Intel Xeon).", "r²SCAN single point with band energies, 2 runs (10 atoms, 48 k-points): 11 s (bands at 19 k-points) and 20 s (bands at 73 k-points) on 4 vCPUs (Intel Xeon).", "r²SCAN+SOC single point with band energies, 2 runs (10 atoms, 36 k-points): 14 s (bands at 12 k-points) and 21 s (with a search for the band edges over many further k-points) on 16 vCPUs (Intel Xeon).", "Together these used 19 vCPU-minutes."]}}